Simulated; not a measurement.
{"formula": "Ti4Nb2Ga3C3", "space_group": "C2/c", "property": "relaxed structure and formation energy", "method": {"name": "r²SCAN", "program": "dft", "known_error": "On alloys and other crystals with few anions or none in our tests, it missed measured formation enthalpies by 0.05 eV per atom and volumes by 1.5% on average. Its competing phases and elements may have used any of our builds. Put on one zero, their energies agreed within 0.13 meV per atom in nine of ten, but about one magnetic run in fifty ended in another state."}, "notes": ["A learned potential took the relaxation's first steps, and DFT finished it. No distortion of lower symmetry was looked for, except any that an order of spins or orbitals brings, so the crystal may be unstable against one.", "The hull is built from a list of measured and predicted phases of these elements, in the same method. Most of those were relaxed by a learned potential and then loosely by DFT, which in a few left the potential's cell as it was.", "In our tests the cohesive energies of 22 transition metals missed by 0.4 eV per atom on average, and a compound carries its elements' errors in proportion.", "The states at the Fermi level are averaged over about 0.1 eV.", "A label such as Ti1 counts that element's sites, in the structure's order.", "The formation energy is relative to ω-Ti (lower in r²SCAN than its usual form), bcc Nb, α-Ga and graphite.", "Our list of phases has no other structure of this formula, so none was compared."], "structure": {"cell": {"a": 9.279, "b": 5.359, "c": 13.71, "beta": 103.05}, "sites": [["Ti", "8f", 0.1121, 0.0823, 0.0864], ["Ti", "8f", 0.2207, 0.084, 0.4136], ["Nb", "8f", 0.0539, 0.4161, 0.91], ["Ga", "4e", 0, 0.9317, 0.25], ["Ga", "8f", 0.174, 0.4092, 0.2498], ["C", "4c", 0.25, 0.25, 0], ["C", "8f", 0.0841, 0.2477, 0.5]], "relaxed_in": "r²SCAN", "before_relaxation": {"source": "a calculated one from the Open Quantum Materials Database", "space_group": "C2/c", "cell": {"a": 9.313, "b": 5.38, "c": 13.804, "beta": 103}, "sites": [["Ti", "8f", 0.112, 0.0822, 0.0862], ["Ti", "8f", 0.2207, 0.0839, 0.4137], ["Nb", "8f", 0.054, 0.4163, 0.9108], ["Ga", "4e", 0, 0.9272, 0.25], ["Ga", "8f", 0.1721, 0.4091, 0.2497], ["C", "4c", 0.25, 0.25, 0], ["C", "8f", 0.0841, 0.2474, 0.5]]}}, "values": {"formation_energy_eV_per_atom": -0.789, "energy_above_hull_meV_per_atom": 2, "cohesive_energy_eV_per_atom": 6.04, "band_gap_eV": 0.0, "states_at_fermi_level_per_eV_per_atom": 0.38, "unenhanced_sommerfeld_coefficient_mJ_per_K2_per_mol_of_atoms": 0.9, "density_g_per_cm3": 6.23, "volume_Å3_per_atom": 13.83, "magnetic_order": "none", "dimensions_of_bonding": 3, "is_polar": false, "nearest_neighbours_Å": {"Ti–C": 2.11, "Nb–C": 2.15, "Ti–Ga": 2.8}, "neighbours": {"Ti1 and Ti2": "3 C at 2.11 to 2.13 Å, 3 Ga at 2.80 Å, 5 Ti at 2.91 to 3.10 Å and 4 Nb at 2.96 to 3.10 Å", "Nb": "3 C (1 at 2.15, 1 at 2.16 and 1 at 2.17 Å), 3 Ga at 2.84 Å, 8 Ti (2 at 2.96, 4 at 3.09 and 2 at 3.10 Å) and 1 Nb at 3.00 Å", "Ga1 and Ga2": "4 Ti at 2.80 Å, 2 Nb at 2.84 Å and 6 Ga at 3.03 to 3.23 Å [anticuboctahedron]", "C1 and C2": "4 Ti at 2.11 to 2.13 Å and 2 Nb at 2.15 to 2.17 Å [CTi₄Nb₂ octahedron, angles 86 to 94°]"}, "lowest_mixture_of_other_formulas": [{"formula": "TiNbGaC", "space_group": "P-6m2", "share_of_atoms": 0.667, "formation_energy_eV_per_atom": -0.76, "structure_is_from": "OQMD"}, {"formula": "Ti2GaC", "space_group": "P6_3/mmc", "share_of_atoms": 0.333, "formation_energy_eV_per_atom": -0.852, "structure_is_from": "the Materials Project"}], "energy_above_that_mixture_meV_per_atom": 2}, "notes_on_the_results": {"notes": ["Through its 3 C, each Ti shares edges with 2 Ti and 1 Nb, and corners with 5 Ti (Ti–C–Ti 94 to 180°) and 4 Nb. Through its 3 C, Nb shares edges with 2 Ti and 1 Nb, and corners with 8 Ti and 1 Nb (Nb–C–Nb 180°). That count leaves out Ga.", "The relaxed crystal is itself among the listed phases, one from OQMD.", "No lower state came from starting with parallel or opposed spins."]}, "run_times": {"relaxation_and_ground_state": ["The learned potential PET-MAD, first guess at the structure, which DFT may not use (24 atoms): 12 s on 4 vCPUs (Intel Xeon).", "r²SCAN single point, 12 runs: from 8 s (24 atoms, 36 k-points, spin-polarised) to 31 s (24 atoms, 96 k-points, spin-polarised, light settings) on 16 vCPUs, summing to 3.7 min.", "r²SCAN relaxation, 2 runs (24 atoms): 25 s (120 k-points, 5 steps) and 29 s (300 k-points, 3 steps) on 16 vCPUs (AMD EPYC).", "r²SCAN single point with band energies (24 atoms, 144 k-points, bands at 215 k-points): 45 s on 16 vCPUs (AMD EPYC).", "Together these used 86 vCPU-minutes."]}}